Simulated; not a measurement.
{"formula": "SrMgPd2Ga", "space_group": "I-4m2", "property": "orbital make-up of the electronic states", "method": {"name": "r²SCAN, with Löwdin's projections of the states", "program": "our DFT code", "known_error": "In our tests on 61 crystals, our DFT code and VASP agreed within 0.05 eV on a centre and 1 point on a share nine times in ten, but another choice of orbitals often changes a share by 10 to 60% of itself, and typically moves a centre by 0.1 eV, or by 0.3 for an early metal's d and 0.7 for a metal's p."}, "notes": ["Our DFT code projects the states on free atoms' orbitals, made orthogonal by Löwdin's method, and our own script averages over energy, so counts and shares are approximate.", "A shell's centre is the mean energy of the middle 80% of its filled states, over all its element's atoms, and its marks are the means around their 10% and 90% points. Its count includes its share of the bonds, so a formally empty shell has one too.", "Energies are from the Fermi level, and states are counted down to −12 eV, or −17 for Ga 4s and Ga 4p. A shell may have gaps between its marks, so its centre is a mean and needn't be a level. Weight in a distant band can pull a mark far out, and the centre too.", "Densities of states are of both spins, and are converged to about 5%, except beside narrow peaks and in dips. Those at the Fermi level are averaged over about 0.1 eV, so beside a steep edge they take in its tail.", "The rest of the states lies in shells that aren't named, such as most elements' outer s, or in no orbital, as between the atoms. Most metals' empty p shells aren't projected on, so their neighbours' counts and shares take in part of that weight.", "The empty d shell of Sr is projected on for the shares, and not for the counts.", "The d shell of Sr is wide enough to take in part of the neighbours' states, so its weight at the Fermi level can be too high."], "values": {"filled_shells": {"Pd 4d": {"electrons_per_atom": 9.5, "centre_eV": -3.23, "lower_mark_eV": -4.1, "upper_mark_eV": -2.2}, "Ga 4s": {"electrons_per_atom": 1.5, "centre_eV": -6.33, "lower_mark_eV": -7.9, "upper_mark_eV": -1.2}, "Ga 4p": {"electrons_per_atom": 2.6, "centre_eV": -2.82, "lower_mark_eV": -4.8, "upper_mark_eV": -0.4}}, "states_at_the_fermi_level_per_eV_per_atom": 0.43, "mean_states_per_eV_per_atom_in_ranges_from_the_fermi_level": {"−1.5 to 0 eV": 0.34, "−0.3 to 0 eV": 0.43, "0 to 0.3 eV": 0.46, "0 to 1.5 eV": 0.5}, "shares_at_the_fermi_level_percent": {"Ga 4p": 30, "Sr 4d": 22, "Pd 4d": 17, "Ga 4s": 3, "the rest": 29}, "states_at_the_fermi_level_per_eV_per_atom_of_its_element": {"Sr 4d": 0.46, "Pd 4d": 0.18, "Ga 4s": 0.073, "Ga 4p": 0.64}}, "structure": {"cell": {"a": 4.277, "c": 11.422}, "sites": [["Sr", "2a", 0, 0, 0], ["Mg", "2c", 0, 0.5, 0.25], ["Pd", "4e", 0, 0, 0.3804], ["Ga", "2d", 0, 0.5, 0.75]], "relaxed_in": "r²SCAN", "starting_structure": "a calculated one from the Alexandria database"}, "ground_state": {"method": "r²SCAN", "program": "our DFT code", "energy_above_hull_meV_per_atom": 65, "magnetic_order": "none"}, "notes_on_the_results": {"notes": ["Within 1.5 eV of the Fermi level the density of states, per eV and atom and averaged over about 0.1 eV, is highest (0.55) at +0.90 eV. Within 1.5 eV of the Fermi level it is lowest (0.25) at −0.95 eV."]}, "run_times": {"this_property": ["Our DFT code, r²SCAN single point with density of states, 2 runs (5 atoms, 9×9×9 k-mesh, 16×16×16 k-mesh for the density of states): 61 to 63 s each on 4 vCPUs (AMD EPYC).", "Of these, the runs added for the analysis of the shells (methods run: r²SCAN) used 4.2 vCPU-minutes.", "Of these, the runs added for the analysis of the Fermi level (methods run: r²SCAN) used 4.1 vCPU-minutes.", "A calculation may also rest on runs that weren't added for it."]}}